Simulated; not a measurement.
{"formula": "Rh5AuZn6", "space_group": "Immm", "property": "orbital make-up of the electronic states", "method": {"name": "r²SCAN, with Löwdin's projections of the states", "program": "our DFT code", "known_error": "In our tests on 61 crystals, our DFT code and VASP agreed within 0.05 eV on a centre and 1 point on a share nine times in ten, but another choice of orbitals often changes a share by 10 to 60% of itself, and typically moves a centre by 0.1 eV, or by 0.3 for an early metal's d and 0.7 for a metal's p."}, "notes": ["Our DFT code projects the states on free atoms' orbitals, made orthogonal by Löwdin's method, and our own script averages over energy, so counts and shares are approximate.", "A shell's centre is the mean energy of the middle 80% of its filled states, over all its element's atoms, and its marks are the means around their 10% and 90% points. Its count includes its share of the bonds, so a formally empty shell has one too.", "In our tests against measurement (in arXiv:1505.05245 and arXiv:2007.11150), r²SCAN put the d states of Zn and Cd 1.6 to 3.2 eV too high.", "Energies are from the Fermi level, and states are counted down to −12 eV, or −17 for Zn 3d. A shell may have gaps between its marks, so its centre is a mean and needn't be a level. Weight in a distant band can pull a mark far out, and the centre too.", "Densities of states are of both spins, and are converged to about 5%, except beside narrow peaks and in dips. Those at the Fermi level are averaged over about 0.1 eV, so beside a steep edge they take in its tail.", "The rest of the states lies in shells that aren't named, such as most elements' outer s, or in no orbital, as between the atoms. Most metals' empty p shells aren't projected on, so their neighbours' counts and shares take in part of that weight.", "These states are calculated without spin–orbit coupling, which would split Au 5d."], "values": {"filled_shells": {"Rh 4d": {"electrons_per_atom": 8.8, "centre_eV": -1.96, "lower_mark_eV": -4.8, "upper_mark_eV": -0.6}, "Au 5d": {"electrons_per_atom": 9.7, "centre_eV": -5.09, "lower_mark_eV": -7.2, "upper_mark_eV": -2.9}, "Zn 3d": {"electrons_per_atom": 10.0, "centre_eV": -6.89, "lower_mark_eV": -7.3, "upper_mark_eV": -5.9}}, "states_at_the_fermi_level_per_eV_per_atom": 0.37, "mean_states_per_eV_per_atom_in_ranges_from_the_fermi_level": {"−1.5 to 0 eV": 1.14, "−0.3 to 0 eV": 0.42, "0 to 0.3 eV": 0.33, "0 to 1.5 eV": 0.25}, "shares_at_the_fermi_level_percent": {"Rh 4d": 71, "Au 5d": 2, "Zn 3d": 2, "the rest": 25}, "states_at_the_fermi_level_per_eV_per_atom_of_its_element": {"Rh 4d": 0.63, "Au 5d": 0.097, "Zn 3d": 0.015}}, "structure": {"cell": {"a": 4.239, "b": 6.048, "c": 12.716}, "sites": [["Rh", "2a", 0, 0, 0], ["Rh", "4i", 0, 0, 0.3389], ["Rh", "4j", 0.5, 0, 0.1686], ["Au", "2d", 0.5, 0, 0.5], ["Zn", "4h", 0, 0.2643, 0.5], ["Zn", "8l", 0, 0.2425, 0.1708]], "relaxed_in": "r²SCAN", "starting_structure": "a calculated one from the Alexandria database"}, "ground_state": {"method": "r²SCAN", "program": "our DFT code", "energy_above_hull_meV_per_atom": 0, "magnetic_order": "none"}, "notes_on_the_results": {"notes": ["Within 1.5 eV of the Fermi level the density of states, per eV and atom and averaged over about 0.1 eV, is highest (1.56) at −0.70 eV. Within 1.5 eV of the Fermi level it is lowest (0.15) at +0.75 eV."]}, "run_times": {"this_property": ["Our DFT code, r²SCAN single point with density of states (12 atoms, 9×9×9 k-mesh, 16×16×16 k-mesh for the density of states): 57 s on 16 vCPUs (AMD EPYC)."]}}